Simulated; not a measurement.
{"formula": "Sr2CaAu6", "space_group": "P6/mmm", "property": "optical response and colour of a metal", "method": {"name": "r²SCAN", "program": "dft", "known_error": "In our tests on 21 metals, its reflectance near 633 nm missed the measured one by 4 percentage points in the median, but by 19 to 28 in copper, TiN and AuAl₂, and in an earlier test by 38 in VN."}, "notes": ["The spectrum is that of independent particles, without local fields or spin–orbit coupling. The free electrons' damping isn't calculated, but taken as 0.1 eV. The transitions between bands are smeared by 0.1 eV, and their lifetimes, which would smooth peaks and dips, are left out.", "A reflectance is a flat surface's at normal incidence, and the colour is that of its mirror reflection in daylight. They and ε are means over polarisations. The film is free-standing and has that mean ε, and the sunlight is AM1.5G. The sphere is far smaller than the wavelength, and a value for a range is a mean over photon energy. The dip is the lowest clear local minimum from 390 to 750 nm, and its place is only rough.", "r²SCAN puts the filled d bands of Au too high, so any transitions from them begin too low, in a true metal by some tenths of an eV.", "The lowest plasmon is taken as the first energy at which ε₁ rises through zero with an ε₂ under 2, or under 5 if that zero is sharp. The strongest peak of energy loss can lie far higher."], "values": {"unscreened_plasma_energy_of_free_electrons_eV": 5.27, "least_unscreened_plasma_energy_over_polarisations_eV": 4.2, "polarisation_of_plasmon_and_onset": "across c", "lowest_plasmon_eV": 7.76, "interband_onset_eV": null, "reflectance_percent": {"450 nm": 37, "550 nm": 49, "633 nm": 44, "650 nm": 44}, "permittivity_at_633_nm": {"ε1": -4.3, "ε2": 12}, "dip_in_reflectance": {"wavelength_nm": 420, "reflectance_percent": 32}, "interband_ε2": {"0.5 eV": 32, "0.75 eV": 6.7, "1 eV": 3.0, "1.25 eV": 2.9, "1.5 eV": 10, "2 eV": 11, "3 eV": 7.4, "5 eV": 4.3}, "plasmonic_quality_−ε1/ε2_at_633_nm": 0.35, "colour_CIELAB": {"L*": 75, "a*": -9, "b*": 9, "C*": 13}, "sunlight_absorbed_by_an_opaque_piece_percent": 43, "daylight_through_a_10_nm_film_percent": 45, "width_of_hyperbolic_range_eV": 0.19, "absorption_of_a_small_sphere_in_water_um2_per_um3": {"400 to 700 nm": 23, "700 to 1350 nm": 14}, "mean_interband_ε2_from_800_to_2500_nm": 7.5}, "structure": {"cell": {"a": 8.197, "c": 3.794}, "sites": [["Sr", "2c", "1/3", "2/3", 0], ["Ca", "1a", 0, 0, 0], ["Au", "6k", 0.3316, 0, 0.5]], "relaxed_in": "r²SCAN", "starting_structure": "a calculated one from the Alexandria database"}, "ground_state": {"method": "r²SCAN", "program": "dft", "energy_above_hull_meV_per_atom": 19, "magnetic_order": "none"}, "notes_on_the_results": {"notes": ["The free electrons' plasma energy is 5.27 eV (5.7 across c and 4.2 along c). The plasmon is given for light polarised across c, where the crystal conducts best. That polarisation's ε₁ first rises through zero at 1.36 eV, but with an ε₂ of 7.9 that is too damped to count as a plasmon. The lowest zero that is sharp, or has little loss, is the plasmon at 7.76 eV. By axis, the lowest plasmons are: 7.76 eV (a zero at 1.36 eV is too damped) across c and 1.66 eV along c.", "Up to 8 eV, the mean ε₂ of the transitions between bands has local peaks of 14 at 1.8 eV and 9.6 at 3.7 eV. For light polarised across c, the ε₂ of the transitions between bands is already over 1 at 0.3 eV, the lowest energy that is looked at, so no onset is given. A clear window, in which it stays under 1 just above the plasmon, is looked for only where the plasmon lies under 5 eV.", "At 633 nm, by axis, ε is −7.9 + 18i across c and 3.0 + 1.3i along c. Depending on the polarisation, it reflects 62% across c and 10% along c, a contrast of 52 points.", "Between 0.5 and 5 eV, a small sphere of it in water absorbs with its most prominent peak at 2.68 eV, where its cross-section for each volume is 52 μm² per μm³ and ε is −3.3 + 3.9i for the polarisation that absorbs most. By 5 eV that cross-section has risen further, to 101. The sphere's plasmon needs ε₁ near −3.5 and a small ε₂.", "From 2.45 eV to 2.64 eV the crystal is hyperbolic: ε₁ is negative for one polarisation and positive for another, and in both larger in size than ε₂. The loss matters least at 2.56 eV, where ε is −5.8 + 5.3i across c and 8.1 + 4.0i along c. Its lower end is set by the negative ε₁, and just beyond it ε is −7.4 + 7.4i across c. Its upper end is set by the negative ε₁, and just beyond it ε is −4.0 + 4.1i across c."]}, "run_times": {"this_property": ["r²SCAN single point with independent-particle optics (9 atoms, 324 k-points, 152 bands, k·p interpolation between the k-points): 95 s on 4 vCPUs (AMD EPYC)."]}}